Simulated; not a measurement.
{"formula": "BaWO4", "space_group": "I4_1/a", "property": "the optical frequencies, with the atoms that move in each", "method": {"name": "lattice dynamics at Γ, starting from the crystal as relaxed in RPBE", "program": "our DFT code", "run_in": "RPBE", "as_run": ["Our DFT code calculated the vibrations at Γ by perturbation theory in RPBE, for the relaxed crystal."], "in_general": "The harmonic frequencies at the zone centre of the primitive cell are calculated in the ground state's own method and magnetic order, for a metal or an insulator. They leave out the longitudinal shift, anharmonicity and the rest of the zone, so they can't show that a crystal is stable. Against 15 or more crystals' measurements, r²SCAN's and HSE06's highest frequency was typically 2 or 3% off, more if soft. Our DFT code gives the force constants, or VASP the forces on displaced atoms, from which our own scripts take them. The scripts impose the crystal's symmetry and the acoustic sum rule, and find the modes."}, "notes": ["Our DFT code calculated the vibrations at Γ by perturbation theory in RPBE, for the relaxed crystal."], "values": {"lowest_optical_vibration_at_Γ_in_cm⁻¹": 64, "highest_vibration_at_Γ_without_the_longitudinal_shift_in_cm⁻¹": 894}, "structure": {"origin_choice": 2, "cell": {"a": 5.773, "c": 13.174}, "sites": [["Ba", "4a", 0, 0.25, 0.125], ["W", "4b", 0, 0.25, 0.625], ["O", "16f", 0.1152, 0.0175, 0.7011]], "relaxed_in": "RPBE", "starting_structure": "a calculated one from the Materials Project"}, "notes_on_the_results": {"notes": ["Optical vibrations at Γ in cm⁻¹, each with the element that has the largest share of its kinetic energy: 64 (76% W), 69 (×2, 54% Ba), 79 (×2, 46% Ba), 83 (64% Ba), 85 (×2, 63% Ba), 101 (93% Ba), 114 (×2, 97% O), 137 (100% O), 161 (×2, 93% O), 199 (100% O), 265 (88% O), 288 (×2, 86% O), 304 (97% O), 311 (100% O), 333 (×2, 92% O), 335 (96% O), 355 (99% O), 356 (100% O), 762 (×2, 87% O), 771 (89% O), 773 (×2, 87% O), 800 (87% O), 892 (100% O), 894 (100% O). In a polar crystal these are the transverse frequencies.", "Each element's frequency in cm⁻¹, if one of its atoms moved in every primitive cell, all in step, with the other atoms held, as a root mean square over sites and directions: Ba 78, W 296 and O 493. The root mean square of all the frequencies at Γ, with the three acoustic ones as zero, is 421 cm⁻¹."]}, "run_times": {"this_calculation": ["Our DFT code, RPBE DFPT Γ-point phonons with their ground state (12 atoms, 4×4×4 k-mesh): 39 s on 16 vCPUs (AMD EPYC)."]}}